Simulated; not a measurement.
{"formula": "Ba3ZnON2", "space_group": "P4/mmm", "property": "point defect", "of": {"defect": "Al on Zn's site"}, "method": {"name": "HSE06 supercell at one k-point, with the atoms held where r²SCAN left them after a search in PBEsol, and corrected for its size", "program": "VASP 6.6.1, with our DFT code for the band gap and the permittivities, and pydefect 0.10.1 for the correction"}, "notes": ["Charges from +1 to −1 were calculated, in a supercell of 56 atoms whose images lie 11.6 Å apart. There, at one mean-value k-point, away from Γ, VASP relaxed eight defect structures with PBEsol, and then, with r²SCAN, the best at each charge that the defect held. A relaxation stops, often at its first step in the second functional, once it is predicted to gain under 4 meV more in the first or 8 meV in the second, and that gain is counted. One that runs out of steps may have up to 50 meV left. The size correction (after Kumagai and Oba) uses a static permittivity of 53 to 56 by axis.", "Only the nearest neighbours are listed, so longer bonds may be left out."], "values": {"host_band_gap_eV": 1.29, "stable_charges": [1, 0], "transition_levels": [{"charges": "+1/0", "above_valence_band_eV": 1.04, "below_conduction_band_eV": 0.25}]}, "structure": {"cell": {"a": 4.107, "c": 9.167}, "sites": [["Ba", "1a", 0, 0, 0], ["Ba", "2h", 0.5, 0.5, 0.2818], ["Zn", "1b", 0, 0, 0.5], ["O", "1c", 0.5, 0.5, 0], ["N", "2g", 0, 0, 0.3011]], "relaxed_in": "r²SCAN", "starting_structure": "a calculated one from the Materials Project"}, "ground_state": {"method": "r²SCAN", "program": "our DFT code", "energy_above_hull_meV_per_atom": 9, "magnetic_order": "none"}, "notes_on_the_results": {"notes": ["VASP then ran HSE06 on three of the defect's structures and on the perfect cell, with the atoms held. Those are the states that were stable in r²SCAN or might become so, and the hybrid hasn't tested any other charge. The valence-band top is the perfect cell's highest level, moved by r²SCAN's step from its k-point to the true top, and the gap of 1.3 eV is HSE06's by our DFT code.", "As the Fermi level rises through the gap, the defect's charge goes from +1 to 0. (+1/0) lies 1.04 eV above the valence-band top and 0.25 eV below the conduction-band bottom. No negative state was found to be stable in the gap (though the crossing (0/−1) lies only 0.11 eV inside the conduction band).", "Counting from the valence-band top, the study from r²SCAN's energies, in the same gap, has (+1/0) at 1.05 eV.", "At a charge of +1, it has 2 N at 1.75 Å, where Zn had 2 N at 1.82 Å. At a charge of 0, with one unpaired electron and 51% of the atoms' spin on two N and one Al, it has 2 N at 1.78 Å, where Zn had 2 N at 1.82 Å.", "At a charge of −1 the extra electrons spread widely from each of the search's usual starting structures that settled in PBEsol, whose conduction band lies too low. So two distorted starting structures were relaxed again at a k-point where that band lies 0.27 eV higher. The lowest structure that kept those electrons localised was relaxed in r²SCAN at the usual k-point, and kept them there too.", "The remaining notes are on the crystal's structure and ground state.", "At its size, the gap in r²SCAN is typically 20 to 40% too narrow, by our tests, and can be under half the real one."], "on_the_method": {"known_error": "Twenty donors' levels were 0.13 eV from measured ones on average, but the eight deeper than 0.1 eV were 0.3 off and the worst 1.2."}}, "run_times": {"this_property": ["Our DFT code, r²SCAN single point (7 atoms, 64 k-points): 7 s on 4 vCPUs (Intel Xeon).", "Our DFT code, HSE06 single point with band energies (7 atoms, 147 k-points, bands at 2 k-points): 57 s on 16 vCPUs (Intel Xeon).", "Our DFT code, r²SCAN single point with band energies (7 atoms, 128 k-points, bands at 4 k-points): 9 s on 4 vCPUs (Intel Xeon).", "Our DFT code, r²SCAN DFPT Γ-point phonons, permittivity and Born charges with their ground state (7 atoms, 256 k-points, further k-points of its own for the field's response): 50 s on 16 vCPUs (AMD EPYC).", "Our DFT code, r²SCAN DFPT Γ-point phonons with their ground state (7 atoms, 968 k-points): 51 s on 16 vCPUs (AMD EPYC).", "pydefect, finite-size charge corrections, 10 runs: 2 to 3 s each on 4 vCPUs, summing to 21 s.", "Its runs, timed or not, include those on the perfect crystal, and the semilocal search for the defect's structures."]}}